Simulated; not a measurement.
{"material": "amorphous SiO₂/largely crystalline HfO₂ with an oxide layer of Li, at 3.6×10¹⁴ cations/cm²", "family": "thinner and thicker dipole layers between amorphous silica and largely crystalline hafnia", "design": {"dopant": "Li", "codopant": null, "share": 50, "cations": 4}, "added_cations_1e14_per_cm2": {"Li": 3.63}, "method": "Learned potentials made this structure. NEP89 quenched the two films, and PET-MAD relaxed them, and then, with every mass set to 25 u, melted the middle of the stack at 5000 K, held it at 3200 K for 4.5 ps, cooled it to 1400 K in 9 ps and then to 100 K, and relaxed it. r²SCAN at 500 eV (PAW, Γ point, dipole correction) then relaxed it for up to 12 steps, towards 0.12 eV/Å. Atoms tagged 0 stayed where the potentials put them, and those tagged 2 moved as one body. The undoped stacks' and crystalline oxides' values were calculated beforehand in the DFT code, with the same PAW files. A threshold shift is the vacuum step of a blank, which is the same stack with a layer of HfO₂, less this stack's. The blank's layer has as many cations as this one. What HSE06 adds to the blank is taken from a blank with eight. No cell was tested for whether bonds still join the silica to the hafnia.", "check_against_measurements": "At this dose the method failed its check. With La, Al and Y, mean shifts from the blank were 0.165 V off, where predicting no shift gives 0.166, though the three came out in the measured order. From the stack with no layer, which wasn't the check's zero, they were 0.05 V off. The measured values were interpolated or scaled from other doses, and the other elements and quantities are unchecked at this one. No measured shift was compared for Li.", "limits": "There is no silicon channel, gate metal or fixed charge, and the layer was put at the interface by hand. The potentials have no explicit long-range electrostatics. PET-MAD's energies favour large dipoles more than r²SCAN's do, so it probably exaggerates differences between layers. The slab's free faces can set its gap. The melt's height is fixed by an assumed volume for each oxide, which the added thickness mostly repeats.", "note": "This is one small glass. Its step scatters from glass to glass by 0.6 to 1.2 V, depending on the layer, so only the mean of many is a prediction. A state's shares are as the DFT code divides it among the atoms, and another division would give other shares.", "zero_of_the_shifts": "The blank only adds HfO₂ to HfO₂, which should shift nothing, yet its vacuum step lies 0.21 ± 0.05 V from that of the stack with no layer, for an unknown cause. So the zero of these shifts is unsure by about that much, and those from the blank were mostly more negative than the measured ones.", "threshold_shift_of_all_cells_V": {"mean": -0.721, "standard_error": 0.085, "cells": 127, "mean_from_the_stack_with_no_layer": -0.509}, "r2SCAN": {"vacuum_step_hafnia_less_silica_eV": -2.854, "slab_gap_eV": 3.035, "highest_filled_state_shares": {"O": 0.93, "Si": 0.04, "Hf": 0.0, "Li": 0.03}, "lowest_empty_state_shares": {"O": 0.39, "Si": 0.0, "Hf": 0.6, "Li": 0.0}, "threshold_shift_V": 0.975, "largest_force_left_eV_per_angstrom": 0.669, "dopants": {"Li": {"effective_coordination_number": 2.65, "oxygen_bond_angstrom": 1.93, "share_of_its_oxygens_on_Si": 0.3, "share_of_its_oxygens_on_Hf": 0.9}}, "Si_O_Si_bridges": 44, "oxygens_on_one_Si": 8, "O_O_bonds": 0}, "structure_from_the_learned_potentials": {"cell_angstrom": [10.5, 10.5, 27.0], "elements": "O Si Si O O Si Si O O Si O O O O O O Si Si O O O O O Si O O O O O Si O O Si Si Si O O O O O Si O Si O O Si O Si O O O O O O Si Si Si O Si O Si O O O O O Si Si Si O O O O O Hf O O O O O Hf O Hf O Hf O O O O Hf O O O O O Hf O Hf Hf O Hf O O Hf Hf O O O O Hf O O Hf O O Hf Hf O Hf Hf O Hf Hf O O O Hf O O O O Hf O Hf O O Hf Hf O O O O O O O Li O Li Li Li", "tags": "100010010110110111110011000011111010011100101100100110011100101100100111222212212121221211222221122221211212112212211212111111212112211222111111111111", "positions_angstrom": [[10.452, 3.619, 12.265], [0.858, 0.258, 6.523], [0.683, 7.931, 6.175], [0.767, 7.976, 7.805], [4.367, 10.043, 13.928], [5.648, 7.048, 6.429], [1.409, 3.101, 6.588], [4.515, 6.388, 12.736], [6.904, 7.275, 5.377], [2.467, 1.613, 12.248], [10.5, 9.066, 11.992], [8.52, 2.298, 8.05], [9.756, 10.431, 15.458], [5.649, 10.275, 11.685], [2.857, 6.079, 7.894], [2.124, 0.039, 12.097], [3.045, 6.564, 12.077], [5.081, 0.592, 12.948], [8.342, 7.989, 10.832], [1.877, 8.827, 10.112], [10.346, 3.455, 6.33], [1.143, 9.414, 5.641], [1.778, 2.12, 13.559], [9.267, 9.274, 10.942], [4.306, 6.373, 5.773], [8.108, 4.556, 6.829], [7.948, 8.412, 7.462], [8.141, 2.042, 5.577], [9.306, 1.26, 13.079], [7.669, 2.629, 9.482], [9.86, 5.954, 11.183], [1.447, 4.811, 9.858], [5.937, 5.556, 12.703], [8.178, 8.204, 5.841], [6.698, 0.047, 10.518], [1.36, 10.481, 8.046], [1.685, 6.778, 5.647], [2.05, 2.247, 10.786], [6.356, 9.392, 9.445], [2.434, 7.998, 12.523], [8.206, 0.493, 6.131], [6.148, 6.028, 7.578], [9.089, 2.749, 12.482], [6.993, 0.261, 7.226], [1.85, 5.498, 12.469], [1.608, 9.108, 11.693], [1.627, 2.932, 8.175], [8.802, 3.104, 6.654], [9.956, 9.542, 9.505], [5.395, 8.51, 7.159], [6.852, 3.969, 9.08], [8.431, 2.827, 10.942], [3.35, 6.556, 10.479], [9.749, 0.4, 6.645], [2.838, 5.842, 6.3], [2.16, 3.329, 9.631], [8.385, 6.407, 10.701], [8.204, 10.474, 11.109], [6.639, 9.308, 7.894], [1.596, 1.596, 5.955], [0.219, 5.213, 12.345], [2.412, 4.269, 6.015], [6.557, 5.495, 14.22], [6.583, 1.465, 9.765], [9.667, 7.594, 5.651], [8.064, 9.692, 5.136], [2.885, 5.494, 9.383], [0.899, 9.18, 8.896], [7.376, 5.182, 8.146], [8.307, 6.035, 9.136], [9.965, 5.743, 13.682], [3.652, 4.032, 9.443], [4.585, 6.621, 20.053], [4.255, 8.37, 21.864], [3.106, 10.121, 21.438], [7.064, 4.871, 21.817], [6.529, 9.914, 15.724], [9.508, 8.374, 21.861], [7.107, 10.124, 19.858], [7.122, 5.988, 11.651], [0.443, 1.371, 20.331], [8.346, 3.474, 13.812], [5.7, 4.87, 20.339], [8.43, 8.65, 17.532], [3.11, 3.12, 21.435], [1.812, 4.876, 21.814], [2.955, 1.887, 17.325], [7.112, 6.615, 19.856], [6.378, 1.323, 13.683], [6.611, 10.087, 17.684], [4.583, 3.121, 20.045], [4.581, 10.123, 20.053], [9.834, 6.624, 20.048], [1.81, 1.371, 21.804], [9.507, 4.876, 21.864], [4.357, 9.107, 15.623], [4.907, 7.232, 15.97], [8.363, 6.621, 21.441], [5.698, 1.373, 20.342], [9.505, 1.367, 21.859], [8.361, 3.122, 21.446], [0.423, 8.475, 18.196], [1.857, 3.125, 19.851], [1.22, 3.305, 17.481], [4.521, 3.228, 17.149], [7.113, 3.121, 19.86], [0.921, 3.817, 15.58], [9.833, 3.125, 20.056], [8.3, 0.857, 17.726], [7.747, 2.771, 17.84], [9.827, 10.121, 20.043], [7.066, 8.37, 21.81], [9.673, 4.715, 15.383], [1.857, 10.118, 19.851], [1.862, 6.62, 19.851], [8.07, 10.489, 14.268], [9.596, 6.862, 17.749], [4.252, 1.375, 21.864], [6.222, 3.388, 14.246], [3.109, 6.62, 21.439], [2.4, 9.481, 16.235], [2.628, 0.021, 17.84], [6.184, 6.522, 17.286], [2.93, 4.404, 17.467], [4.526, 10.103, 17.362], [9.434, 3.345, 17.039], [0.448, 4.875, 20.337], [5.601, 4.816, 18.153], [1.814, 8.373, 21.808], [10.417, 6.435, 16.106], [0.411, 5.062, 18.294], [8.361, 10.12, 21.44], [7.063, 1.375, 21.819], [9.853, 10.096, 17.354], [5.93, 8.236, 18.285], [4.254, 4.867, 21.858], [0.447, 8.374, 20.333], [5.695, 8.372, 20.339], [4.392, 3.34, 15.205], [5.862, 1.577, 18.22], [6.663, 3.189, 16.305], [8.082, 8.84, 13.519], [8.024, 5.851, 16.898], [0.652, 1.131, 18.1], [5.596, 3.997, 12.464], [2.178, 6.03, 18.023], [4.087, 1.725, 12.398], [0.423, 0.986, 14.106], [8.51, 7.096, 13.601], [2.537, 3.458, 14.508]]}, "structure_after_r2SCAN": {"cell_angstrom": [10.5, 10.5, 27.0], "elements": "O Si Si O O Si Si O O Si O O O O O O Si Si O O O O O Si O O O O O Si O O Si Si Si O O O O O Si O Si O O Si O Si O O O O O O Si Si Si O Si O Si O O O O O Si Si Si O O O O O Hf O O O O O Hf O Hf O Hf O O O O Hf O O O O O Hf O Hf Hf O Hf O O Hf Hf O O O O Hf O O Hf O O Hf Hf O Hf Hf O Hf Hf O O O Hf O O O O Hf O Hf O O Hf Hf O O O O O O O Li O Li Li Li", "tags": "100010010110110111110011000011111010011100101100100110011100101100100111222212212121221211222221122221211212112212211212111111212112211222111111111111", "positions_angstrom": [[10.591, 3.703, 12.257], [0.858, 0.258, 6.523], [0.683, 7.931, 6.175], [0.767, 7.976, 7.805], [4.667, 10.242, 14.122], [5.648, 7.048, 6.429], [1.409, 3.101, 6.588], [4.434, 6.506, 12.669], [6.904, 7.275, 5.377], [2.576, 1.765, 12.297], [10.502, 9.096, 12.006], [8.52, 2.298, 8.05], [9.991, 11.09, 15.598], [5.804, 10.276, 11.79], [2.857, 6.079, 7.894], [1.966, 0.244, 12.327], [2.976, 6.756, 12.032], [5.272, 0.712, 12.986], [8.287, 7.987, 11.054], [1.891, 9.08, 10.16], [10.346, 3.455, 6.33], [1.143, 9.414, 5.641], [2.072, 2.441, 13.629], [9.277, 9.245, 10.96], [4.306, 6.373, 5.773], [8.108, 4.556, 6.829], [7.948, 8.412, 7.462], [8.141, 2.042, 5.577], [9.549, 1.355, 12.957], [7.698, 2.636, 9.453], [9.656, 5.909, 11.327], [1.409, 4.836, 9.84], [5.824, 5.668, 12.519], [8.178, 8.204, 5.841], [6.758, 0.059, 10.54], [1.36, 10.481, 8.046], [1.685, 6.778, 5.647], [2.108, 2.308, 10.814], [6.397, 9.411, 9.46], [2.486, 8.214, 12.516], [8.206, 0.493, 6.131], [6.148, 6.028, 7.578], [9.231, 2.809, 12.312], [6.993, 0.261, 7.226], [1.769, 5.731, 12.442], [1.598, 9.311, 11.746], [1.627, 2.932, 8.175], [8.802, 3.104, 6.654], [9.914, 9.37, 9.49], [5.395, 8.51, 7.159], [6.852, 3.969, 9.08], [8.638, 2.832, 10.774], [3.232, 6.689, 10.429], [9.749, 0.4, 6.645], [2.838, 5.842, 6.3], [2.163, 3.367, 9.626], [8.27, 6.422, 10.675], [8.279, 10.497, 11.092], [6.639, 9.308, 7.894], [1.596, 1.596, 5.955], [0.184, 5.299, 12.417], [2.412, 4.269, 6.015], [6.726, 5.822, 13.885], [6.612, 1.496, 9.832], [9.667, 7.594, 5.651], [8.064, 9.692, 5.136], [2.841, 5.543, 9.39], [0.899, 9.18, 8.896], [7.376, 5.182, 8.146], [8.328, 6.082, 9.101], [10.052, 5.814, 13.847], [3.642, 4.105, 9.482], [5.087, 7.573, 20.195], [4.757, 9.323, 22.006], [3.609, 11.073, 21.58], [7.566, 5.823, 21.96], [6.938, 10.674, 15.972], [10.01, 9.326, 22.003], [7.609, 11.077, 20.0], [6.815, 5.982, 11.262], [0.945, 2.324, 20.474], [8.306, 3.517, 13.434], [6.202, 5.823, 20.482], [8.921, 9.361, 17.739], [3.612, 4.073, 21.578], [2.314, 5.829, 21.956], [3.409, 2.729, 17.562], [7.615, 7.567, 19.998], [6.518, 1.549, 13.672], [6.928, 11.133, 17.867], [5.085, 4.073, 20.187], [5.083, 11.076, 20.196], [10.336, 7.577, 20.19], [2.312, 2.324, 21.946], [10.01, 5.829, 22.006], [4.918, 9.7, 15.94], [5.734, 7.896, 16.278], [8.865, 7.574, 21.583], [6.2, 2.326, 20.485], [10.008, 2.319, 22.002], [8.863, 4.074, 21.588], [0.957, 9.512, 18.342], [2.359, 4.077, 19.994], [1.825, 4.124, 17.677], [5.022, 4.029, 17.248], [7.615, 4.074, 20.002], [1.613, 4.626, 15.786], [10.335, 4.077, 20.198], [8.67, 1.842, 17.848], [8.184, 3.853, 17.87], [10.329, 11.074, 20.185], [7.568, 9.323, 21.952], [10.412, 5.62, 15.715], [2.359, 11.071, 19.993], [2.364, 7.573, 19.994], [8.309, 10.888, 14.322], [10.353, 7.806, 17.828], [4.754, 2.328, 22.006], [6.489, 3.721, 14.21], [3.612, 7.572, 21.581], [2.974, 9.969, 16.522], [2.984, 0.794, 17.929], [7.031, 7.496, 17.669], [3.537, 5.259, 17.7], [4.921, 11.101, 17.479], [9.988, 4.158, 17.168], [0.95, 5.828, 20.479], [6.372, 5.673, 18.301], [2.316, 9.326, 21.95], [11.128, 7.422, 16.138], [0.97, 5.995, 18.39], [8.863, 11.073, 21.582], [7.566, 2.328, 21.961], [10.144, 11.017, 17.499], [6.342, 9.261, 18.461], [4.756, 5.819, 22.001], [0.949, 9.327, 20.475], [6.198, 9.325, 20.482], [4.732, 3.746, 15.37], [6.276, 2.585, 18.371], [7.132, 3.99, 16.277], [8.195, 9.131, 13.889], [8.792, 6.61, 17.126], [1.09, 1.981, 18.195], [5.452, 4.1, 12.567], [2.868, 6.886, 18.219], [4.192, 1.675, 12.306], [0.666, 1.269, 14.038], [7.996, 7.302, 13.635], [2.946, 3.792, 14.521]]}, "run_times": ["melt and quench of 2 cells with the learned potential PET-MAD, 64 runs (150 atoms): 2,123 to 4,184 s each on 4 vCPUs (AMD EPYC, Intel Xeon).", "r²SCAN relaxation, 127 runs (150 atoms): 63 to 584 s each on 16 vCPUs (AMD EPYC, Intel Xeon).", "HSE06 single point, 4 runs (150 atoms): 293 to 664 s each on 16 vCPUs (AMD EPYC)."]}